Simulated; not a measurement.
{"formula": "Ba2ZrSeS3", "space_group": "Immm", "property": "relaxed structure and formation energy", "method": {"name": "r²SCAN+rVV10", "program": "dft", "known_error": "On compounds with a large volume per atom in our tests, it missed measured formation enthalpies by 0.06 eV per atom and volumes by 1.7% on average. Its competing phases and elements may have used one too. Put on one zero, their energies agreed within 0.13 meV per atom in nine of ten, but about one magnetic run in fifty ended in another state."}, "notes": ["A learned potential took the relaxation's first steps, and DFT finished it. No distortion of lower symmetry was looked for, except any that an order of spins or orbitals brings, so the crystal may be unstable against one.", "The hull is built from a list of measured and predicted phases of these elements, in the same method. Most of those were relaxed by a learned potential and then loosely by DFT, which in a few left the potential's cell as it was.", "In our tests the cohesive energies of 22 transition metals missed by 0.4 eV per atom on average, and a compound carries its elements' errors in proportion.", "A label such as S1 counts that element's sites, in the structure's order.", "The formation energy is relative to bcc Ba, ω-Zr (lower in r²SCAN+rVV10 than its usual form), trigonal Se and orthorhombic S₈.", "Our list of phases has no other structure of this formula, so none was compared."], "caution": "Some of these results are doubtful; see the notes after them.", "structure": {"cell": {"a": 4.966, "b": 5.158, "c": 15.77}, "sites": [["Ba", "4i", 0, 0, 0.3566], ["Zr", "2a", 0, 0, 0], ["Se", "2d", 0.5, 0, 0.5], ["S", "2b", 0, 0.5, 0.5], ["S", "4i", 0, 0, 0.1635]], "relaxed_in": "r²SCAN+rVV10", "before_relaxation": {"source": "a calculated one from the Alexandria database", "space_group": "Immm", "cell": {"a": 5.019, "b": 5.225, "c": 15.88}, "sites": [["Ba", "4i", 0, 0, 0.3566], ["Zr", "2a", 0, 0, 0], ["Se", "2d", 0.5, 0, 0.5], ["S", "2b", 0, 0.5, 0.5], ["S", "4i", 0, 0, 0.1632]]}}, "values": {"formation_energy_eV_per_atom": -2.155, "energy_above_hull_meV_per_atom": 77, "cohesive_energy_eV_per_atom": 5.35, "band_gap_eV": 0.82, "gap_is_direct": false, "least_direct_gap_eV": 0.96, "density_g_per_cm3": 4.45, "volume_Å3_per_atom": 28.85, "magnetic_order": "none", "dimensions_of_bonding": 3, "is_polar": false, "nearest_neighbours_Å": {"Zr–S": 2.48, "Zr–Se": 2.58, "Ba–S": 3.05}, "neighbours": {"Ba": "7 S (1 at 3.05, 2 at 3.43 and 4 at 3.59 Å) and 2 Se at 3.36 Å", "Zr": "4 S (2 at 2.48 and 2 at 2.58 Å) and 2 Se at 2.58 Å [ZrS₄Se₂ octahedron]", "Se": "2 Zr at 2.58 Å (180° apart) and 4 Ba at 3.36 Å", "S1": "2 Zr at 2.48 Å (180° apart) and 4 Ba at 3.43 Å", "S2": "1 Zr at 2.58 Å and 5 Ba (1 at 3.05 and 4 at 3.59 Å)"}, "lowest_mixture_of_other_formulas": [{"formula": "Ba2ZrS4", "space_group": "I4/mmm", "share_of_atoms": 0.5, "formation_energy_eV_per_atom": -2.249, "structure_is_from": "the Materials Project"}, {"formula": "Ba2ZrSe2S2", "space_group": "I4/mmm", "share_of_atoms": 0.5, "formation_energy_eV_per_atom": -2.215, "structure_is_from": "Alexandria"}], "energy_above_that_mixture_meV_per_atom": 77}, "notes_on_the_results": {"notes": ["Through its 2 Se and 7 S, Ba shares faces with 5 Ba and 4 Zr, edges with 4 Ba, and corners with 8 Ba and 1 Zr. Through its 2 Se and 4 S, Zr shares faces with 8 Ba, and corners with 2 Ba and 4 Zr (Zr–S/Se–Zr 180°).", "No moments survive from a start with parallel spins.", "The band gap is indirect, from the zone-boundary point k = (0.5, 0.5, 0) to Γ. The least direct gap lies at Γ. Here k is in the reciprocal axes of the conventional cell.", "At its size, the gap in r²SCAN+rVV10 is typically 20 to 40% too narrow, by our tests, and can be under half the real one."]}, "run_times": {"relaxation_and_ground_state": ["The learned potential PET-MAD, first guess at the structure, which DFT may not use (7 atoms): 17 s on 4 vCPUs (AMD EPYC).", "r²SCAN+rVV10 single point, 2 runs (7 atoms): 11 s (64 k-points, spin-polarised) and 19 s (192 k-points) on 4 vCPUs (AMD EPYC).", "r²SCAN+rVV10 relaxation (7 atoms, 120 k-points, 5 steps): 11 s on 16 vCPUs (AMD EPYC).", "r²SCAN+rVV10 single point with band energies (7 atoms, 144 k-points, bands at 110 k-points): 8 s on 16 vCPUs (AMD EPYC).", "r²SCAN+rVV10 single point with band energies (7 atoms, 144 k-points, bands at 9 k-points): 10 s on 4 vCPUs (AMD EPYC).", "Together these used 8.9 vCPU-minutes."]}}